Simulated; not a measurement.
{"formula": "CoSn4", "space_group": "Ccce", "property": "magnetic ground state among collinear orders", "method": {"name": "r²SCAN", "program": "dft", "known_error": "On metals of V to Ni other than oxides and halides in our tests, it told rightly whether a magnet has a net moment or is an antiferromagnet in 82 of 96, made strong magnets' net moments 14% too large on average, and gave moments to 13 of 22 that have no magnetic order. Its competing phases and elements may have used any of our builds. Put on one zero, their energies agreed within 0.13 meV per atom in nine of ten, but about one magnetic run in fifty ended in another state."}, "notes": ["The moments are spins alone, and a site's is that within a sphere whose radius is about 0.4 of its atom's shortest bond.", "The values with spin–orbit coupling rest on a further run, with no atom moved and the spins started along c. All the others leave it out.", "r²SCAN puts the magnetic metals Cr, Fe and Co too low in energy beside many of their compounds, so one that has been made can seem unstable, most of all where that element is among its competing phases. r²SCAN puts grey tin, the reference for Sn, about 0.1 eV per atom too far below white tin, the metal (against the real difference in Mehl et al., arXiv:2010.07168). So a metal's formation energy can be about 0.1 eV too high for each Sn atom, as our fit to measured intermetallics also finds, with a wide scatter. That changes its energy above the hull only where elemental Sn is a competing phase.", "Plain r²SCAN's moments in the antiferromagnetic metals that we tested were about right where the measured ones are large, but 1 to 2 μB too high where those are about 2 μB or less. Plain r²SCAN also gives moments, small or large, to many metals that have no magnetic order."], "caution": "Some of these results are doubtful; see the notes after them.", "structure": {"origin_choice": 2, "cell": {"a": 6.184, "b": 11.729, "c": 6.169}, "sites": [["Co", "4a", 0, 0.25, 0.25], ["Sn", "16i", 0.198, 0.1241, 0.5533]], "relaxed_in": "r²SCAN", "starting_structure": "a calculated one, made by putting other elements into a structure from the Materials Project or the Crystallography Open Database and relaxing it with the learned potential PET-OMat"}, "values": {"magnetic_order": "antiferromagnetic", "kind_of_order_is_decided_in_this_method": false, "net_moment_μB_per_formula_unit": 0.0, "site_moments_μB": {"Co": [0.5, -0.5]}, "with_spin_orbit": {"sizes_of_spin_moments_μB": {"Co": 0.37}}, "without_it_on_the_same_k_points": {"sizes_of_spin_moments_μB": {"Co": 0.37}}, "list_of_orders": [{"order": "the ground state's order (spins opposed in all of the Co–Co pairs at 4.37 Å)", "energy_meV_per_magnetic_atom": -1.1}, {"order": "no moments", "energy_meV_per_magnetic_atom": 0}]}, "ground_state": {"method": "r²SCAN", "program": "dft", "energy_above_hull_meV_per_atom": 87}, "notes_on_the_results": {"notes": ["By their coarse meshes of k-points, the list's energies can be several meV off.", "The magnetic order is undecided, since the lowest states are too close to rank with confidence. The values are for one of them. Spins are opposed in all of the Co–Co pairs at 4.37 Å and in none at 6.17 Å. The spins form alternating (001) layers, 3.1 Å apart. Only some starts reach its moments, and DFT often gives such a metal moments that the real one lacks, so this one's may not be real.", "This is the lowest state found from 11 collinear starts. The list's distances and energies, per Co, are from rougher runs with fewer k-points, on the structure relaxed from parallel spins. With the two compared states relaxed and with the full k-points, this state lies 2.3 meV per Co below the state without moments."]}}